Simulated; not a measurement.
{"formula": "Y2Au4Al3", "space_group": "Cmce", "property": "optical response and colour of a metal", "method": {"name": "r²SCAN", "program": "dft", "known_error": "In our tests on 21 metals, its reflectance near 633 nm missed the measured one by 4 percentage points in the median, but by 19 to 28 in copper, TiN and AuAl₂, and in an earlier test by 38 in VN."}, "notes": ["The spectrum is that of independent particles, without local fields or spin–orbit coupling. The free electrons' damping isn't calculated, but taken as 0.1 eV. The transitions between bands are smeared by 0.1 eV, and their lifetimes, which would smooth peaks and dips, are left out.", "A reflectance is a flat surface's at normal incidence, and the colour is that of its mirror reflection in daylight. They and ε are means over polarisations. The film is free-standing and has that mean ε, and the sunlight is AM1.5G. The sphere is far smaller than the wavelength, and a value for a range is a mean over photon energy.", "r²SCAN puts the filled d bands of Au too high, so any transitions from them begin too low, in a true metal by some tenths of an eV.", "The lowest plasmon is taken as the first energy at which ε₁ rises through zero with an ε₂ under 2, or under 5 if that zero is sharp. The strongest peak of energy loss can lie far higher. Over 8 eV ε₁ often grazes zero, so the plasmon can be many eV wide, and another zero could have counted. Its energy hasn't been tested against measurement."], "values": {"unscreened_plasma_energy_of_free_electrons_eV": 3.27, "least_unscreened_plasma_energy_over_polarisations_eV": 2.42, "polarisation_of_plasmon_and_onset": "along a", "lowest_plasmon_eV": 13.21, "interband_onset_eV": null, "reflectance_percent": {"450 nm": 49, "550 nm": 60, "633 nm": 66, "650 nm": 66}, "permittivity_at_633_nm": {"ε1": -10, "ε2": 16}, "interband_ε2": {"0.5 eV": 100, "0.75 eV": 75, "1 eV": 56, "1.25 eV": 42, "1.5 eV": 28, "2 eV": 15, "3 eV": 9.9, "5 eV": 7.5}, "plasmonic_quality_−ε1/ε2_at_633_nm": 0.65, "colour_CIELAB": {"L*": 82, "a*": 1, "b*": 11, "C*": 11}, "sunlight_absorbed_by_an_opaque_piece_percent": 35, "daylight_through_a_10_nm_film_percent": 31, "width_of_hyperbolic_range_eV": 0.0, "absorption_of_a_small_sphere_in_water_um2_per_um3": {"400 to 700 nm": 21, "700 to 1350 nm": 3.9}, "mean_interband_ε2_from_800_to_2500_nm": 58}, "structure": {"cell": {"a": 5.779, "b": 15.632, "c": 7.637}, "sites": [["Y", "8f", 0, 0.1053, 0.4038], ["Au", "8e", 0.25, 0.4398, 0.25], ["Au", "8f", 0, 0.1789, 0.0266], ["Al", "4a", 0, 0, 0], ["Al", "8e", 0.25, 0.2695, 0.25]], "relaxed_in": "r²SCAN", "starting_structure": "a calculated one from the Alexandria database"}, "ground_state": {"method": "r²SCAN", "program": "dft", "energy_above_hull_meV_per_atom": 45, "magnetic_order": "none"}, "notes_on_the_results": {"notes": ["The free electrons' plasma energy is 3.27 eV (4.3 along a, 2.4 along b and 2.8 along c). The plasmon is given for light polarised along a, where the crystal conducts best. That polarisation's ε₁ first rises through zero at 4.08 eV, but with an ε₂ of 6.8 that is too damped to count as a plasmon. The lowest zero that is sharp, or has little loss, is the plasmon at 13.21 eV.", "For light polarised along a, the ε₂ of the transitions between bands is already over 1 at 0.3 eV, the lowest energy that is looked at, so no onset is given. A clear window, in which it stays under 1 just above the plasmon, is looked for only where the plasmon lies under 5 eV.", "At 633 nm, by axis, ε is −12 + 16i along a, −4.8 + 16i along b and −15 + 15i along c. Depending on the polarisation, it reflects 67% along a, 57% along b and 72% along c, a contrast of 15 points.", "The absorption of a small sphere of it in water has no strong, clear peak between 0.5 and 5 eV, but rises to 63 μm² per μm³ by 5 eV. The sphere's plasmon needs ε₁ near −3.5 and a small ε₂.", "From 3.53 eV to 5.07 eV, ε₁ is negative for one polarisation and positive for another, and that is the widest of several such stretches. But to count as hyperbolic it has to be larger in size than ε₂ in both, and no such range is 0.05 eV wide. Within that stretch it comes nearest at 4.55 eV, where ε is −1.5 + 6.9i along a, −1.4 + 9.0i along b and 1.8 + 8.5i along c."]}, "run_times": {"this_property": ["r²SCAN single point with independent-particle optics (18 atoms, 160 k-points, 80-point k-mesh for the optics, 230 bands, k·p interpolation between the k-points): 74 s on 16 vCPUs (Intel Xeon)."]}}